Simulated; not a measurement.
{"formula": "La11Pd4Ag9", "space_group": "Cmmm", "property": "relaxed structure and formation energy", "method": {"name": "r²SCAN", "program": "dft", "known_error": "On alloys and other crystals with few anions or none in our tests, it missed measured formation enthalpies by 0.05 eV per atom and volumes by 1.5% on average. Its competing phases and elements may have used any of our builds. Put on one zero, their energies agreed within 0.13 meV per atom in nine of ten, but about one magnetic run in fifty ended in another state."}, "notes": ["A learned potential took the relaxation's first steps, and DFT finished it. No distortion of lower symmetry was looked for, except any that an order of spins or orbitals brings, so the crystal may be unstable against one.", "The hull is built from a list of measured and predicted phases of these elements, in the same method. Most of those were relaxed by a learned potential and then loosely by DFT, which in a few left the potential's cell as it was.", "In our tests the cohesive energies of 22 transition metals missed by 0.4 eV per atom on average, and a compound carries its elements' errors in proportion.", "The states at the Fermi level are averaged over about 0.1 eV.", "A label such as La1 counts that element's sites, in the structure's order.", "The formation energy is relative to double hcp La, fcc Pd (ferromagnetic in r²SCAN, unlike the real metal; the moments lower that metal by about 10 meV per Pd atom) and fcc Ag.", "Our list of phases has no other structure of this formula, so none was compared."], "structure": {"cell": {"a": 14.649, "b": 22.02, "c": 3.87}, "sites": [["La", "2a", 0, 0, 0], ["La", "4g", 0.2946, 0, 0], ["La", "4i", 0, 0.1691, 0], ["La", "4i", 0, 0.3686, 0], ["La", "8p", 0.2382, 0.172, 0], ["Pd", "8q", 0.1508, 0.4014, 0.5], ["Ag", "2c", 0.5, 0, 0.5], ["Ag", "8q", 0.1046, 0.2662, 0.5], ["Ag", "8q", 0.1393, 0.0724, 0.5]], "relaxed_in": "r²SCAN", "before_relaxation": {"source": "a calculated one from the Alexandria database", "space_group": "Cmmm", "cell": {"a": 14.803, "b": 22.116, "c": 3.86}, "sites": [["La", "2a", 0, 0, 0], ["La", "4g", 0.295, 0, 0], ["La", "4i", 0, 0.1667, 0], ["La", "4i", 0, 0.3677, 0], ["La", "8p", 0.2388, 0.1723, 0], ["Pd", "8q", 0.1506, 0.401, 0.5], ["Ag", "2c", 0.5, 0, 0.5], ["Ag", "8q", 0.1047, 0.2645, 0.5], ["Ag", "8q", 0.139, 0.0735, 0.5]]}}, "values": {"formation_energy_eV_per_atom": -0.452, "energy_above_hull_meV_per_atom": 16, "cohesive_energy_eV_per_atom": 4.01, "band_gap_eV": 0.0, "states_at_fermi_level_per_eV_per_atom": 0.79, "unenhanced_sommerfeld_coefficient_mJ_per_K2_per_mol_of_atoms": 1.87, "density_g_per_cm3": 7.78, "volume_Å3_per_atom": 26.01, "magnetic_order": "none", "dimensions_of_bonding": 3, "is_polar": false, "nearest_neighbours_Å": {"La–Pd": 3.0, "Pd–Ag": 3.05, "La–Ag": 3.23}, "neighbours": {"La1": "8 Ag at 3.23 Å and 4 La (2 at 3.72 and 2 at 3.87 Å)", "La2 and La4": "4 Pd at 3.02 Å, 6 Ag at 3.34 to 3.58 Å and 4 La at 3.87 to 3.94 Å", "La3": "8 Ag (4 at 3.27 and 4 at 3.53 Å) and 5 La (2 at 3.49, 1 at 3.72 and 2 at 3.87 Å)", "La5": "2 Pd at 3.00 Å, 6 Ag (2 at 3.26, 2 at 3.30 and 2 at 3.45 Å) and 6 La at 3.45 to 3.94 Å", "Pd": "6 La (2 at 3.00 and 4 at 3.02 Å) and 3 Ag (1 at 3.05, 1 at 3.10 and 1 at 3.13 Å)", "Ag1": "4 Pd at 3.10 Å and 8 La (4 at 3.48 and 4 at 3.58 Å)", "Ag2 and Ag3": "1 Pd at 3.05 to 3.13 Å, 1 Ag at 3.06 to 3.19 Å and 8 La at 3.23 to 3.53 Å"}, "shortest_distances_of_other_pairs_Å": {"Pd–Pd": 3.87}, "lowest_mixture_of_other_formulas": [{"formula": "LaAg", "space_group": "Pnma", "share_of_atoms": 0.417, "formation_energy_eV_per_atom": -0.268, "structure_is_by_analogy": true}, {"formula": "LaPd", "space_group": "Cmcm", "share_of_atoms": 0.333, "formation_energy_eV_per_atom": -0.844, "structure_is_from": "the Materials Project"}, {"formula": "LaAg2", "space_group": "Imma", "share_of_atoms": 0.25, "formation_energy_eV_per_atom": -0.3, "structure_is_from": "the Materials Project"}], "energy_above_that_mixture_meV_per_atom": 16}, "notes_on_the_results": {"notes": ["The relaxed crystal is itself among the listed phases, one from Alexandria.", "No lower state came from starting with parallel spins."]}, "run_times": {"relaxation_and_ground_state": ["The learned potential PET-MAD, first guess at the structure, which DFT may not use (24 atoms): 10 s on 4 vCPUs (Intel Xeon).", "r²SCAN single point, 2 runs (24 atoms): 42 s (56 k-points, light settings) and 95 s (18 k-points, spin-polarised) on 4 vCPUs (Intel Xeon).", "r²SCAN single point, 3 runs (24 atoms): from 22 s (56 k-points, spin-polarised, light settings) to 54 s (168 k-points) on 16 vCPUs (Intel Xeon), summing to 2.1 min.", "r²SCAN relaxation, 2 runs (24 atoms): 51 s (64 k-points, 5 steps) and 91 s (168 k-points, 4 steps) on 16 vCPUs.", "r²SCAN single point with band energies (24 atoms, 90 k-points, bands at 94 k-points): 35 s on 16 vCPUs (AMD EPYC).", "Together these used 90 vCPU-minutes."]}}